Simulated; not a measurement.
{"formula": "SrNiUSe3", "space_group": "Cmcm", "property": "relaxed structure and formation energy", "method": {"name": "r²SCAN", "program": "dft", "known_error": "On compounds of Pa to Cm in our tests, with or without rVV10, it missed over 50 measured formation enthalpies by 0.07 to 0.08 eV per atom and 147 volumes by 2.2% on average. Its competing phases and elements may have used any of our builds. Put on one zero, their energies agreed within 0.13 meV per atom in nine of ten, but about one magnetic run in fifty ended in another state."}, "notes": ["A learned potential took the relaxation's first steps, and DFT finished it. No distortion of lower symmetry was looked for, except any that an order of spins or orbitals brings, so the crystal may be unstable against one.", "The values with spin–orbit coupling rest on a further run, with no atom moved and the spins started along c. All the others leave it out. With Pa to Cm we haven't tested the coupling's effect on the formation energy against measurement, and it can differ much between functionals and between programs.", "The hull is built from a list of measured and predicted phases of these elements, in the same method. Most of those were relaxed by a learned potential and then loosely by DFT, which in a few left the potential's cell as it was.", "In our tests the cohesive energies of 22 transition metals missed by 0.4 eV per atom on average, and a compound carries its elements' errors in proportion.", "In our tests the cohesive energies of Th to Cm missed by up to 1 eV per atom.", "A label such as Se1 counts that element's sites, in the structure's order.", "Our list of phases has no other structure of this formula, so none was compared.", "A partly filled 5f shell has several states in r²SCAN, and a calculation can end in one that is up to 0.1 eV per atom above the lowest, with another gap and another ranking of the magnetic orders.", "The moments on uranium are the spins alone, without the orbital moment, which opposes the spin and is usually as large or larger. The real moments on uranium, and their order, may be quite different, or they may vanish.", "Uranium has no stable isotope, so this crystal is radioactive.", "r²SCAN can choose the wrong magnetic order, or give one to a crystal that really has none."], "caution": "Some of these results are doubtful; see the notes after them.", "values": {"formation_energy_eV_per_atom": -1.543, "energy_above_hull_meV_per_atom": 47, "cohesive_energy_eV_per_atom": 4.79, "band_gap_eV": 0.29, "gap_is_direct": false, "least_direct_gap_eV": 0.37, "density_g_per_cm3": 7.09, "volume_Å3_per_atom": 24.24, "magnetic_order": "ferrimagnetic", "kind_of_order_is_decided_in_this_method": false, "net_moment_μB_per_formula_unit": 2.0, "formation_energy_with_spin_orbit_eV_per_atom": -1.536, "band_gap_with_spin_orbit_eV": 0.27, "dimensions_of_bonding": 3, "is_polar": false, "nearest_neighbours_Å": {"Ni–Se": 2.41, "U–Se": 2.83, "Sr–Se": 3.1}, "neighbours": {"Sr": "8 Se (2 at 3.10, 4 at 3.15 and 2 at 3.73 Å) and 3 Ni (2 at 3.68 and 1 at 3.71 Å) [1 more Se at 4.44 Å]", "Ni": "4 Se (2 at 2.41 and 2 at 2.44 Å) [NiSe₄ tetrahedron, angles 101 to 112°]", "U": "6 Se (2 at 2.83 and 4 at 2.88 Å) [USe₆ octahedron]", "Se1": "2 Ni at 2.44 Å (112° apart), 2 U at 2.83 Å and 2 Sr at 3.10 Å", "Se2": "1 Ni at 2.41 Å, 2 U at 2.88 Å and 3 Sr (2 at 3.15 and 1 at 3.73 Å)"}, "shortest_distances_of_other_pairs_Å": {"Ni–U": 3.35}, "lowest_mixture_of_other_formulas": [{"formula": "SrU2Se5", "space_group": "P2_1/c", "share_of_atoms": 0.667, "formation_energy_eV_per_atom": -1.79, "structure_is_by_analogy": true}, {"formula": "SrSe", "space_group": "Fm-3m", "share_of_atoms": 0.167, "formation_energy_eV_per_atom": -2.376, "structure_is_from": "the Materials Project"}, {"formula": "Ni", "share_of_atoms": 0.167}], "energy_above_that_mixture_meV_per_atom": 47}, "structure": {"cell": {"a": 4.052, "b": 13.565, "c": 10.585}, "sites": [["Sr", "4c", 0, 0.253, 0.25], ["Ni", "4c", 0, 0.5263, 0.25], ["U", "4a", 0, 0, 0], ["Se", "4c", 0, 0.9258, 0.25], ["Se", "8f", 0, 0.3605, 0.5745]], "relaxed_in": "r²SCAN", "before_relaxation": {"source": "a calculated one from the Alexandria database", "space_group": "Cmcm", "cell": {"a": 4.028, "b": 13.641, "c": 10.503}, "sites": [["Sr", "4c", 0, 0.253, 0.25], ["Ni", "4c", 0, 0.5267, 0.25], ["U", "4a", 0, 0, 0], ["Se", "4c", 0, 0.9265, 0.25], ["Se", "8f", 0, 0.3609, 0.5713]]}}, "notes_on_the_results": {"notes": ["Through its 8 Se, Sr shares faces with 2 Sr, edges with 4 Sr, 3 Ni and 6 U, and corners with 4 Ni and 4 U. Through its 4 Se, Ni shares edges with 3 Sr and 4 U, and corners with 4 Sr and 2 Ni (Ni–Se–Ni 112°). Through its 6 Se, U shares edges with 6 Sr, 4 Ni and 2 U, and corners with 4 Sr and 2 U (U–Se–U 138°).", "The formation energy is relative to fcc Sr (ferromagnetic in r²SCAN, unlike the real metal; the moments lower that metal by about 8 meV per Sr atom), ferromagnetic fcc Ni, α-U and trigonal Se.", "The magnetic order is undecided, since the lowest states are too close to rank with confidence.", "The gap depends on the order: in r²SCAN and on the same k-points, another state, with opposed spins and no net moment, has a gap that is 0.10 eV wider.", "The band gap is indirect, from the zone-boundary point k = (0, 1, 0) to a point near k = (0.22, 0.11, 0). Both edges of the gap belong to the majority spin. The least direct gap within one spin lies at a point near k = (0.07, 1, 0). r²SCAN puts the filled 5f levels of uranium too high and the empty ones too low, so the real gap may be much wider than r²SCAN's. Here k is in the reciprocal axes of the conventional cell.", "Spin–orbit coupling changes the gap by at most a third, and on average narrows the direct gaps by under a third of the least one, so the bands are taken not to be inverted by it."]}, "run_times": {"relaxation_and_ground_state": ["The learned potential PET-OMat, first guess at the structure, which DFT may not use (12 atoms): 10 s on 4 vCPUs (AMD EPYC).", "r²SCAN single point, 3 runs (spin-polarised): from 2.6 min (12 atoms, 48 k-points, light settings) to 6.2 min (24 atoms, 24 k-points, light settings) on 4 vCPUs (Intel Xeon), summing to 11 min.", "r²SCAN relaxation (12 atoms, 80 k-points, spin-polarised, 7 steps): 6.2 min on 16 vCPUs (Intel Xeon).", "r²SCAN single point, 8 runs (spin-polarised): from 15 s (12 atoms, 192 k-points) to 64 s (24 atoms, 72 k-points) on 16 vCPUs, summing to 4.1 min.", "r²SCAN single point, 8 runs (light settings): from 13 s (12 atoms, 48 k-points) to 72 s (12 atoms, 48 k-points, spin-polarised) on 4 vCPUs (Intel Xeon), summing to 6.5 min.", "r²SCAN single point with band energies, 2 runs (12 atoms, 144 k-points, spin-polarised): 41 s (bands at 100 k-points) and 49 s (bands at 19 k-points) on 16 vCPUs (Intel Xeon).", "r²SCAN single point with band energies (12 atoms, 48 k-points, bands at 20 k-points, spin-polarised): 88 s on 4 vCPUs (Intel Xeon).", "r²SCAN+SOC single point with band energies, 2 runs (12 atoms, 48 k-points): 42 s (bands at 20 k-points) and 55 s (with a search for the band edges over many further k-points) on 16 vCPUs (Intel Xeon).", "Together these used 4.9 vCPU-hours."]}}